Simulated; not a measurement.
{"formula": "ScMoO4", "space_group": "Pbcn", "property": "orbital make-up of the electronic states", "method": {"name": "r²SCAN+U (U = 2.7 eV on Mo), with Löwdin's projections of the states", "program": "our DFT code", "known_error": "In our tests on eleven compounds of Cr to Ni, VASP's U, which acts on other orbitals than our DFT code's, gave the d states 1 to 9 points more of the valence edge, in one made the lowest empty state another band's, and moved the d states' centre up by up to 0.4 eV and the anion's p down by up to 0.6 in the five where those were compared, while another choice of orbitals often changes a share by 10 to 60% of itself."}, "notes": ["Our DFT code projects the states on free atoms' orbitals, made orthogonal by Löwdin's method, and our own script averages over energy, so counts and shares are approximate.", "A shell's centre is the mean energy of the middle 80% of its filled states, over all its element's atoms, and its marks are the means around their 10% and 90% points. Its count includes its share of the bonds, so a formally empty shell has one too.", "What a shell has below the lowest energy that is counted, as in the 2s bands of N, O and F, is left out, so its count can be short.", "Energies are from the valence-band top, and states are counted down to −12 eV. A shell may have gaps between its marks, so its centre is a mean and needn't be a level. Weight in a distant band can pull a mark far out, and the centre too.", "The U lowers the filled states of the shell that it acts on and raises the empty ones, so these figures depend on its size.", "The shares of the highest filled and the lowest empty state are means over any states that are degenerate with them. Those within 0.3 eV can differ, since a flatter band nearby can outweigh that state.", "The rest of the states lies in shells that aren't named, such as most elements' outer s, or in no orbital, as between the atoms. Most metals' empty p shells aren't projected on, so their neighbours' counts and shares take in part of that weight.", "The d shell of Sc is wide enough to take in part of the neighbours' states, so its weight in the filled states can be too high.", "The remaining notes are on the crystal's structure and ground state.", "The gap in r²SCAN+U may be too narrow, but a U on Mo or W can also open a gap in a crystal that is really a metal.", "r²SCAN+U can choose the wrong magnetic order, or give one to a crystal that really has none.", "A U can give moments to a compound with one d electron that really has none, as it does the metal SrVO₃, and VO₂, whose ions really pair."], "caution": "The crystal's structure or ground state is in some doubt; see the notes after the results.", "values": {"filled_shells": {"Sc 3d": {"electrons_per_atom": 1.1, "centre_eV": -4.59, "lower_mark_eV": -6.4, "upper_mark_eV": -2.7}, "Mo 4d": {"electrons_per_atom": 3.5, "centre_eV": -5.06, "lower_mark_eV": -6.8, "upper_mark_eV": -0.8}, "O 2p": {"electrons_per_atom": 4.9, "centre_eV": -4.08, "lower_mark_eV": -6.3, "upper_mark_eV": -2.4}}, "shares_within_0.3_eV_of_the_valence_band_top_percent": {"Mo 4d": 50, "O 2p": 43, "Sc 3d": 4, "the rest": 3}, "shares_within_0.3_eV_of_the_conduction_band_bottom_percent": {"Mo 4d": 63, "O 2p": 22, "Sc 3d": 11, "the rest": 4}, "shares_of_the_highest_filled_state_percent": {"Mo 4d": 48, "O 2p": 45, "Sc 3d": 3, "the rest": 3}, "shares_of_the_lowest_empty_state_percent": {"Mo 4d": 66, "O 2p": 17, "Sc 3d": 13, "the rest": 4}}, "structure": {"cell": {"a": 4.747, "b": 5.75, "c": 10.144}, "sites": [["Sc", "4a", 0, 0, 0], ["Mo", "4c", 0, 0.3385, 0.25], ["O", "8d", 0.2041, 0.281, 0.0925], ["O", "8d", 0.2389, 0.0553, 0.3263]], "relaxed_in": "r²SCAN+U (U = 2.7 eV on Mo)", "starting_structure": "a calculated one from the Alexandria database"}, "ground_state": {"method": "r²SCAN+U", "program": "our DFT code", "energy_above_hull_meV_per_atom": 37, "magnetic_order": "antiferromagnetic"}, "notes_on_the_results": {"notes": ["The remaining notes are on the crystal's structure and ground state.", "The electrons with a U may settle in several states, and this is the lowest that a search found in this cell."]}, "run_times": {"this_property": ["Our DFT code, r²SCAN+U single point with density of states (24 atoms, 90 k-points, 720-point k-mesh for the density of states, spin-polarised): 2.5 min on 16 vCPUs (AMD EPYC)."]}}